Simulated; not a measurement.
{"formula": "Cu2Au7", "space_group": "P-62m", "property": "orbital make-up of the electronic states", "method": {"name": "r²SCAN, with Löwdin's projections of the states", "program": "our DFT code", "known_error": "In our tests on 61 crystals, our DFT code and VASP agreed within 0.05 eV on a centre and 1 point on a share nine times in ten, but another choice of orbitals often changes a share by 10 to 60% of itself, and typically moves a centre by 0.1 eV, or by 0.3 for an early metal's d and 0.7 for a metal's p."}, "notes": ["Our DFT code projects the states on free atoms' orbitals, made orthogonal by Löwdin's method, and our own script averages over energy, so counts and shares are approximate.", "A shell's centre is the mean energy of the middle 80% of its filled states, over all its element's atoms, and its marks are the means around their 10% and 90% points. Its count includes its share of the bonds, so a formally empty shell has one too.", "Energies are from the Fermi level, and states are counted down to −12 eV. A shell may have gaps between its marks, so its centre is a mean and needn't be a level. Weight in a distant band can pull a mark far out, and the centre too.", "Densities of states are of both spins, and are converged to about 5%, except beside narrow peaks and in dips. Those at the Fermi level are averaged over about 0.1 eV, so beside a steep edge they take in its tail.", "These states are calculated without spin–orbit coupling, which would split Au 5d."], "caution": "Some of these results are doubtful; see the notes after them.", "structure": {"cell": {"a": 7.75, "c": 2.842}, "sites": [["Cu", "2c", "1/3", "2/3", 0], ["Au", "1b", 0, 0, 0.5], ["Au", "3f", 0.3155, 0, 0], ["Au", "3g", 0.6303, 0, 0.5]], "relaxed_in": "r²SCAN", "starting_structure": "a calculated one from the Alexandria database"}, "values": {"filled_shells": {"Cu 3d": {"electrons_per_atom": 9.8, "centre_eV": -2.28, "lower_mark_eV": -4.0, "upper_mark_eV": -1.7}, "Au 5d": {"electrons_per_atom": 9.8, "centre_eV": -4.42, "lower_mark_eV": -6.4, "upper_mark_eV": -2.2}}, "states_at_the_fermi_level_per_eV_per_atom": 0.26, "mean_states_per_eV_per_atom_in_ranges_from_the_fermi_level": {"−1.5 to 0 eV": 0.31, "−0.3 to 0 eV": 0.28, "0 to 0.3 eV": 0.26, "0 to 1.5 eV": 0.27}, "shares_at_the_fermi_level_percent": {"Au 5d": 23, "Cu 3d": 8, "the rest": 70}, "states_at_the_fermi_level_per_eV_per_atom_of_its_element": {"Cu 3d": 0.091, "Au 5d": 0.077}}, "ground_state": {"method": "r²SCAN", "program": "our DFT code", "energy_above_hull_meV_per_atom": 45, "magnetic_order": "none"}, "notes_on_the_results": {"notes": ["Within 1.5 eV of the Fermi level the density of states, per eV and atom and averaged over about 0.1 eV, is highest (0.53) at the lower end of that range. Within 1.5 eV of the Fermi level it is lowest (0.23) at the upper end of that range.", "The rest of the states lies in shells that aren't named, such as most elements' outer s, or in no orbital, as between the atoms. At the Fermi level it is so large that the named shells are a poor description. Most metals' empty p shells aren't projected on, so their neighbours' counts and shares take in part of that weight.", "The remaining notes are on the crystal's structure and ground state.", "Another structure of this formula, one from Alexandria in space group P-31m, lies 16 meV per atom below the crystal."]}, "run_times": {"this_property": ["Our DFT code, r²SCAN single point with density of states (9 atoms, 432 k-points, 2,300-point k-mesh for the density of states): 25 s on 16 vCPUs (Intel Xeon)."]}}